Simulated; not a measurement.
{"material": "amorphous SiO₂/largely crystalline HfO₂ with an oxide layer of 75% Ca and 25% Zr", "family": "dipole layers between amorphous silica and largely crystalline hafnia", "design": {"dopant": "Ca", "codopant": "Zr", "share": 25}, "added_cations_1e14_per_cm2": {"Ca": 5.44, "Zr": 1.81}, "method": "Learned potentials made this structure. NEP89 quenched the two films, and PET-MAD relaxed them, and then, with every mass set to 25 u, melted the middle of the stack at 5000 K, held it at 3200 K for 4.5 ps, cooled it to 1400 K in 9 ps and then to 100 K, and relaxed it. r²SCAN at 500 eV (PAW, Γ point, dipole correction) then relaxed it for up to 12 steps, towards 0.12 eV/Å. Atoms tagged 0 stayed where the potentials put them, and those tagged 2 moved as one body. The undoped stacks' and crystalline oxides' values were calculated beforehand in the DFT code, with the same PAW files. A threshold shift is the vacuum step of a blank, which is the same stack with a layer of HfO₂, less this stack's.", "check_against_measurements": "This method missed its check: for six elements, differences between mean shifts were 0.32 V off, where 0.25 was allowed and predicting no change gives 0.44. That supports a large change's direction, and not its size. The other quantities are unchecked. No measured shift was compared for Ca. No measured shift was compared for Zr.", "limits": "There is no silicon channel, gate metal or fixed charge, and the layer was put at the interface by hand. The potentials have no explicit long-range electrostatics. PET-MAD's energies favour large dipoles more than r²SCAN's do, so it probably exaggerates differences between layers. The slab's free faces can set its gap. The melt's height is fixed by an assumed volume for each oxide, which the added thickness mostly repeats.", "note": "This is one small glass. Its step scatters from glass to glass by 0.6 to 1.2 V, depending on the layer, so only the mean of many is a prediction. A state's shares are as the DFT code divides it among the atoms, and another division would give other shares.", "zero_of_the_shifts": "The blank only adds HfO₂ to HfO₂, which should shift nothing, yet its vacuum step lies 0.26 ± 0.05 V from that of the stack with no layer, for an unknown cause. So the zero of these shifts is unsure by about that much, and those from the blank were mostly more negative than the measured ones.", "threshold_shift_of_all_cells_V": {"mean": -0.646, "standard_error": 0.07, "cells": 127, "mean_from_the_stack_with_no_layer": -0.382}, "r2SCAN": {"vacuum_step_hafnia_less_silica_eV": -0.253, "slab_gap_eV": 3.968, "highest_filled_state_shares": {"O": 0.94, "Si": 0.04, "Hf": 0.0, "Ca": 0.02, "Zr": 0.0}, "lowest_empty_state_shares": {"O": 0.43, "Si": 0.01, "Hf": 0.51, "Ca": 0.03, "Zr": 0.02}, "threshold_shift_V": -0.201, "largest_force_left_eV_per_angstrom": 0.179, "dopants": {"Ca": {"effective_coordination_number": 5.03, "oxygen_bond_angstrom": 2.343, "share_of_its_oxygens_on_Si": 0.54, "share_of_its_oxygens_on_Hf": 0.67}, "Zr": {"effective_coordination_number": 5.29, "oxygen_bond_angstrom": 2.088, "share_of_its_oxygens_on_Si": 0.45, "share_of_its_oxygens_on_Hf": 0.82}}, "Si_O_Si_bridges": 40, "oxygens_on_one_Si": 16, "O_O_bonds": 0}, "structure_from_the_learned_potentials": {"cell_angstrom": [10.5, 10.5, 29.0], "elements": "O O Si Si Si O O O Si O O Si O O Si O Si O Si Si O O O O O Si O Si O O O O Si O Si Si O O Si O O O O Si O O O O O O Si O O Si O O O O O O Si O Si O Si Si O O O Si Si O O O O O O O Hf O O Hf O Hf O Hf Hf O Hf O Hf Hf O O Hf O O O Hf O O O O O O Hf O O Hf O O Hf O O Hf O Hf O Hf O Hf Hf Hf O Hf O Hf O O O Hf O O O O O O O O O Hf O O Hf Ca Zr O O Ca O O O Ca O Ca O O Zr O Ca Ca O", "tags": "111000111001100110111010000111100000001000100111101011110011111010111000221111211121221112211211222122211221112111112111122122111212121122111112111111111111111111", "positions_angstrom": [[3.644, 0.627, 10.216], [9.354, 0.869, 10.758], [3.096, 4.776, 14.862], [5.177, 0.056, 6.954], [10.236, 8.836, 7.34], [8.065, 0.122, 8.653], [10.23, 9.937, 12.757], [2.249, 8.938, 9.46], [5.521, 10.294, 12.296], [1.141, 4.42, 7.733], [4.697, 5.555, 5.773], [0.132, 0.735, 11.831], [6.722, 9.79, 13.271], [2.021, 5.082, 5.368], [1.091, 3.98, 6.167], [1.235, 6.423, 9.462], [3.342, 9.163, 15.09], [6.965, 6.523, 6.916], [9.042, 10.104, 9.794], [4.751, 4.128, 9.458], [9.881, 3.63, 18.198], [5.476, 10.496, 8.517], [8.389, 6.732, 9.412], [4.266, 1.364, 6.554], [8.49, 2.088, 6.924], [3.159, 6.142, 5.899], [2.283, 10.496, 5.583], [5.139, 0.974, 9.751], [2.241, 6.12, 14.889], [1.212, 0.318, 10.674], [2.632, 7.362, 11.437], [9.384, 10.019, 6.544], [2.674, 8.983, 6.097], [4.204, 9.258, 6.674], [2.622, 1.268, 6.567], [8.585, 3.684, 6.58], [8.774, 4.814, 7.76], [2.877, 6.382, 7.486], [2.283, 0.086, 9.538], [6.706, 0.15, 6.347], [2.934, 7.616, 5.215], [1.292, 8.655, 6.928], [6.749, 1.632, 15.052], [8.154, 0.487, 7.075], [1.854, 2.555, 5.988], [8.295, 9.003, 10.715], [3.184, 4.533, 9.326], [7.511, 8.265, 15.258], [5.161, 4.595, 10.986], [9.471, 7.399, 7.147], [5.116, 5.077, 12.567], [7.084, 4.106, 5.989], [4.769, 9.027, 11.601], [8.436, 1.721, 14.973], [6.149, 0.683, 11.007], [3.281, 8.544, 13.632], [10.009, 3.853, 5.734], [5.543, 4.683, 8.137], [0.021, 7.76, 11.014], [9.997, 7.281, 14.314], [8.9, 7.482, 10.783], [4.865, 6.665, 12.688], [1.5, 7.757, 10.341], [2.164, 1.002, 8.126], [3.877, 7.882, 12.303], [2.068, 5.464, 8.549], [0.726, 1.968, 12.587], [5.163, 2.556, 9.422], [6.471, 4.602, 13.272], [8.352, 6.4, 7.779], [6.032, 5.204, 6.663], [10.206, 9.215, 8.92], [9.405, 3.342, 22.14], [1.899, 10.202, 21.522], [1.974, 1.768, 20.026], [7.889, 10.486, 19.777], [7.62, 10.241, 17.242], [1.929, 6.546, 17.814], [3.342, 8.603, 21.97], [9.91, 6.74, 17.812], [7.589, 4.793, 20.043], [8.985, 8.759, 17.973], [9.983, 8.686, 23.785], [5.918, 3.61, 20.476], [1.93, 1.608, 23.447], [3.11, 1.566, 21.784], [3.543, 1.813, 18.407], [5.026, 5.706, 20.821], [6.618, 10.07, 15.486], [4.159, 3.384, 21.936], [8.716, 1.423, 21.936], [0.626, 0.117, 19.855], [10.28, 4.992, 15.693], [6.84, 4.759, 22.681], [5.985, 0.01, 20.796], [2.224, 8.479, 16.079], [9.796, 7.036, 21.899], [7.242, 7.749, 23.712], [5.967, 6.623, 22.76], [10.482, 8.66, 19.474], [9.91, 10.178, 21.645], [1.534, 3.558, 21.647], [2.01, 8.654, 23.6], [6.855, 2.086, 21.388], [8.386, 6.986, 12.228], [0.656, 6.929, 23.36], [1.753, 6.818, 21.662], [6.947, 2.665, 18.756], [8.56, 5.278, 18.296], [2.38, 5.083, 19.869], [1.922, 5.033, 23.67], [3.467, 5.222, 18.056], [10.137, 0.239, 18.033], [8.664, 0.116, 14.773], [0.632, 6.877, 15.924], [5.499, 9.237, 19.235], [8.749, 5.246, 21.901], [4.8, 6.694, 18.142], [0.812, 3.556, 19.695], [2.2, 0.096, 18.151], [1.063, 6.911, 19.64], [3.053, 5.179, 21.961], [0.542, 3.391, 23.341], [7.371, 5.04, 16.781], [8.412, 8.546, 22.307], [9.925, 1.426, 23.628], [0.42, 3.265, 16.369], [10.243, 5.289, 20.147], [4.695, 0.923, 13.078], [7.409, 10.339, 22.304], [5.951, 7.341, 19.741], [9.946, 5.217, 23.681], [10.221, 8.785, 16.398], [5.426, 8.394, 21.523], [7.454, 7.054, 21.232], [2.816, 8.167, 20.021], [3.971, 6.769, 23.022], [4.337, 0.027, 22.208], [3.855, 4.379, 13.423], [7.542, 7.335, 18.457], [8.39, 1.414, 18.414], [4.603, 1.398, 20.075], [2.748, 0.151, 15.146], [0.717, 10.276, 23.234], [6.658, 2.382, 12.804], [8.845, 8.746, 13.598], [9.871, 1.799, 20.103], [8.814, 2.279, 16.46], [3.651, 8.787, 18.028], [4.818, 8.96, 15.784], [4.227, 4.877, 16.092], [0.553, 1.485, 15.546], [8.76, 5.184, 13.852], [8.682, 2.816, 13.833], [6.074, 6.748, 16.173], [1.961, 3.348, 17.884], [4.715, 1.282, 17.042], [1.058, 10.334, 16.427], [4.557, 3.677, 18.766], [2.604, 1.836, 13.654], [6.034, 3.143, 16.689], [2.158, 3.507, 15.18]]}, "structure_after_r2SCAN": {"cell_angstrom": [10.5, 10.5, 29.0], "elements": "O O Si Si Si O O O Si O O Si O O Si O Si O Si Si O O O O O Si O Si O O O O Si O Si Si O O Si O O O O Si O O O O O O Si O O Si O O O O O O Si O Si O Si Si O O O Si Si O O O O O O O Hf O O Hf O Hf O Hf Hf O Hf O Hf Hf O O Hf O O O Hf O O O O O O Hf O O Hf O O Hf O O Hf O Hf O Hf O Hf Hf Hf O Hf O Hf O O O Hf O O O O O O O O O Hf O O Hf Ca Zr O O Ca O O O Ca O Ca O O Zr O Ca Ca O", "tags": "111000111001100110111010000111100000001000100111101011110011111010111000221111211121221112211211222122211221112111112111122122111212121122111112111111111111111111", "positions_angstrom": [[3.642, 0.641, 10.218], [9.394, 0.917, 10.689], [3.091, 4.914, 14.625], [5.177, 0.056, 6.954], [10.236, 8.836, 7.34], [8.065, 0.122, 8.653], [10.22, 10.091, 12.784], [2.248, 8.94, 9.414], [5.618, 10.256, 12.277], [1.141, 4.42, 7.733], [4.697, 5.555, 5.773], [0.148, 0.825, 11.783], [6.752, 9.684, 13.291], [2.021, 5.082, 5.368], [1.091, 3.98, 6.167], [1.198, 6.434, 9.417], [3.315, 9.319, 14.882], [6.965, 6.523, 6.916], [9.06, 10.119, 9.782], [4.754, 4.147, 9.447], [9.865, 3.79, 17.957], [5.476, 10.496, 8.517], [8.371, 6.77, 9.388], [4.266, 1.364, 6.554], [8.49, 2.088, 6.924], [3.159, 6.142, 5.899], [2.283, 10.496, 5.583], [5.141, 0.971, 9.756], [2.232, 6.251, 14.56], [1.233, 0.25, 10.7], [2.672, 7.344, 11.321], [9.384, 10.019, 6.544], [2.674, 8.983, 6.097], [4.204, 9.258, 6.674], [2.622, 1.268, 6.567], [8.585, 3.684, 6.58], [8.774, 4.814, 7.76], [2.877, 6.382, 7.486], [2.286, 0.079, 9.536], [6.706, 0.15, 6.347], [2.934, 7.616, 5.215], [1.292, 8.655, 6.928], [6.692, 1.99, 14.819], [8.154, 0.487, 7.075], [1.854, 2.555, 5.988], [8.301, 9.048, 10.708], [3.185, 4.548, 9.342], [7.591, 8.64, 15.618], [5.251, 4.68, 10.919], [9.471, 7.399, 7.147], [5.146, 5.186, 12.488], [7.084, 4.106, 5.989], [4.83, 9.049, 11.511], [8.385, 1.996, 14.715], [6.186, 0.684, 10.984], [3.192, 8.687, 13.434], [10.009, 3.853, 5.734], [5.543, 4.683, 8.137], [0.011, 7.777, 11.015], [9.861, 7.308, 14.111], [8.868, 7.51, 10.787], [4.863, 6.761, 12.684], [1.472, 7.764, 10.301], [2.164, 1.002, 8.126], [3.872, 7.944, 12.193], [2.068, 5.464, 8.549], [0.782, 2.105, 12.41], [5.158, 2.568, 9.47], [6.462, 4.717, 13.244], [8.352, 6.4, 7.779], [6.032, 5.204, 6.663], [10.206, 9.215, 8.92], [9.414, 3.546, 21.848], [1.909, 10.407, 21.23], [2.067, 1.976, 19.708], [7.907, 11.029, 19.648], [7.53, 10.707, 17.114], [1.837, 6.609, 17.523], [3.351, 8.807, 21.678], [9.807, 7.019, 17.266], [7.638, 5.035, 19.769], [8.795, 8.976, 17.308], [9.993, 8.89, 23.493], [5.961, 3.838, 20.234], [1.939, 1.812, 23.154], [3.12, 1.77, 21.492], [3.607, 1.985, 18.108], [5.06, 5.91, 20.542], [6.401, 10.545, 15.479], [4.168, 3.589, 21.644], [8.726, 1.627, 21.644], [0.644, 0.267, 19.532], [10.348, 5.116, 15.407], [6.85, 4.963, 22.389], [6.018, 0.243, 20.525], [2.223, 8.636, 15.899], [9.805, 7.24, 21.607], [7.252, 7.953, 23.419], [5.976, 6.827, 22.468], [10.565, 8.842, 19.082], [9.92, 10.382, 21.353], [1.544, 3.762, 21.355], [2.02, 8.858, 23.308], [6.842, 2.362, 21.206], [8.27, 6.965, 12.148], [0.666, 7.133, 23.068], [1.763, 7.022, 21.369], [6.981, 2.977, 18.489], [8.592, 5.541, 18.003], [2.448, 5.281, 19.606], [1.932, 5.237, 23.377], [3.472, 5.431, 17.807], [10.084, 0.389, 17.706], [8.506, 0.389, 14.66], [0.634, 7.036, 15.614], [5.613, 9.458, 18.947], [8.759, 5.45, 21.609], [4.797, 6.919, 17.866], [0.861, 3.751, 19.41], [2.216, 0.307, 17.876], [1.096, 7.152, 19.372], [3.063, 5.383, 21.669], [0.551, 3.595, 23.049], [7.37, 5.306, 16.516], [8.422, 8.75, 22.014], [9.935, 1.63, 23.336], [0.439, 3.433, 16.126], [10.285, 5.549, 19.766], [4.819, 0.876, 13.108], [7.419, 10.543, 22.012], [5.978, 7.543, 19.474], [9.956, 5.421, 23.389], [10.179, 9.081, 15.775], [5.436, 8.598, 21.231], [7.463, 7.268, 20.96], [2.886, 8.36, 19.727], [3.981, 6.973, 22.73], [4.347, 0.231, 21.916], [3.848, 4.438, 13.209], [7.597, 7.545, 18.255], [8.484, 1.788, 18.182], [4.642, 1.602, 19.764], [2.748, 0.317, 14.922], [0.727, 10.48, 22.942], [6.63, 2.557, 12.534], [8.861, 8.997, 13.746], [10.003, 2.022, 19.821], [8.818, 2.617, 16.145], [3.728, 9.059, 17.786], [4.799, 9.123, 15.548], [4.226, 5.095, 15.83], [0.533, 1.659, 15.269], [8.77, 5.287, 13.627], [8.667, 2.918, 13.449], [6.03, 6.967, 15.885], [1.987, 3.519, 17.618], [4.841, 1.298, 16.751], [1.044, 10.54, 16.154], [4.567, 3.848, 18.423], [2.684, 1.993, 13.435], [6.051, 3.468, 16.46], [2.207, 3.624, 14.978]]}, "run_times": ["melt and quench of 2 cells with the learned potential PET-MAD, 64 runs (162 atoms): 1,955 to 5,903 s each on 4 vCPUs (AMD EPYC, Intel Xeon).", "r²SCAN relaxation, 127 runs (162 atoms): 81 to 926 s each on 16 vCPUs (AMD EPYC, Intel Xeon).", "HSE06 single point, 4 runs (162 atoms): 489 to 983 s each on 16 vCPUs (AMD EPYC, Intel Xeon)."]}